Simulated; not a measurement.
{"formula": "BiNbO4", "space_group": "I4_1/a", "property": "dielectric response", "method": {"name": "r²SCAN perturbation theory, at 0 K", "program": "dft", "known_error": "In our tests of r²SCAN on salts of Pb or Bi, without spin–orbit coupling, the static permittivity was typically 17% from the measured one and up to 68% (12 crystals), and no electronic permittivity under 10 was compared with a measurement."}, "notes": ["The indices and the reflectance, at normal incidence, hold well below the gap and above the vibrations, and the polarisability is by Clausius and Mossotti's relation. A single permittivity is a mean over directions, and the single index and the reflectance follow from the mean electronic permittivity. The principal indices are listed lowest first, and the birefringence is their spread.", "Tensors have x along a and y in the plane of a and b, and a Born tensor is that of the atom at its site's listed position, with a row for each direction of the field.", "The listed frequencies are harmonic, at Γ and transverse, with each degenerate set given once. Stability away from Γ wasn't calculated.", "The remaining notes are on the crystal's structure and ground state.", "With spin–orbit coupling a gap in r²SCAN is usually too narrow, so it needn't be nearer the real one than the gap without."], "caution": "Some of these results are doubtful; see the notes after them.", "values": {"static_permittivity": 46.1, "electronic_permittivity": 5.83, "ionic_permittivity": 40.3, "refractive_index": 2.41, "principal_refractive_indices": [2.327, 2.456, 2.456], "birefringence": 0.13, "reflectance_below_the_gap": 0.172, "electronic_polarisability_Å3_per_formula_unit": 11.8, "static_permittivity_tensor": [[42.5, 0, 0], [0, 42.5, 0], [0, 0, 53.4]], "electronic_permittivity_tensor": [[6.03, 0, 0], [0, 6.03, 0], [0, 0, 5.41]], "born_charges_e": [{"site": "Bi", "mean": 5.58, "tensor": [[5.59, -0.25, 0], [0.25, 5.59, 0], [0, 0, 5.56]]}, {"site": "Nb", "mean": 5.81, "tensor": [[6.2, 0.26, 0], [-0.26, 6.2, 0], [0, 0, 5.03]]}, {"site": "O", "mean": -2.85, "tensor": [[-2.64, 1.27, -0.19], [1.28, -3.25, 1.16], [-0.17, 1.03, -2.65]]}], "infrared_active_frequencies_cm-1": [70, 99, 130, 185, 287, 384, 602, 622], "permittivity_that_each_adds": [12.1, 5.67, 14.2, 2.59, 1.91, 0.69, 2.51, 0.65], "other_optical_frequencies_cm-1": [72, 81, 106, 153, 220, 239, 276, 308, 315, 375, 398, 480, 633, 635, 784, 785], "highest_polar_longitudinal_frequency_cm-1": 801}, "measured": ["Measured on BiNbO4 (Pnna): highest zone-centre phonon 894 cm⁻¹ (powder, Raman scattering at room temperature).", "Measured on BiNbO4 (phase not stated): static permittivity 43 (ceramic, at microwave frequency, Nb may be partly substituted by V).", "Measured on BiNbO4 (Pnna): static permittivity 41.5 (ceramic, microwave, with 0.4 wt% B2O3 sintering aid, sintered 960 C).", "Measured on BiNbO4 (phase not stated): static permittivity 41.5 (ceramic, at 4.8 GHz)."], "structure": {"origin_choice": 2, "cell": {"a": 5.322, "c": 11.342}, "sites": [["Bi", "4a", 0, 0.25, 0.125], ["Nb", "4b", 0, 0.25, 0.625], ["O", "16f", 0.1703, 0.0058, 0.7129]], "relaxed_in": "r²SCAN", "starting_structure": "a calculated one from the Open Quantum Materials Database"}, "ground_state": {"method": "r²SCAN", "program": "dft", "energy_above_hull_meV_per_atom": 25, "magnetic_order": "none"}, "notes_on_the_results": {"notes": ["The k-mesh may be coarse for the vibrations. It wasn't refined further, since a small error in their forces would change the static permittivity by under 4%.", "Of the 40.3 that the ions add to the mean permittivity, 14.2 comes from the vibration at 130 cm⁻¹ (kinetic energy 64% O and 28% Bi), 12.1 from that at 70 cm⁻¹ (41% Bi, 39% Nb and 20% O) and 5.67 from that at 99 cm⁻¹ (62% O, 25% Nb and 13% Bi). The polar vibrations' mean frequency, weighted by what each adds and taken over inverse squares, is 101 cm⁻¹.", "The lowest optical vibration's kinetic energy is 41% Bi, 39% Nb and 20% O, and the highest one's 100% O.", "The structure's symmetry forbids piezoelectricity.", "The remaining notes are on the crystal's structure and ground state.", "The crystal lies 25 meV per atom above another structure of this formula, a measured one (COD 1532718) in space group Pnna.", "Without spin–orbit coupling, a wide gap in r²SCAN of an oxide of Bi is typically within about 10% of the measured edge of absorption."]}, "run_times": {"this_property": ["r²SCAN DFPT Γ-point phonons, permittivity and Born charges with their ground state (12 atoms, 75 k-points, further k-points of its own for the field's response): 23 s on 16 vCPUs (AMD EPYC)."]}}